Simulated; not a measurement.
{"formula": "Cs3Nd2ErSe6", "space_group": "C2/m", "property": "relaxed structure and formation energy", "method": {"name": "r²SCAN+rVV10", "program": "our DFT code"}, "notes": ["A learned potential took the relaxation's first steps, and DFT finished it. No distortion of lower symmetry was looked for, except any that an order of spins or orbitals brings, so the crystal may be unstable against one.", "The hull is built from a list of measured and predicted phases of these elements, in the same method. Most of those were relaxed by a learned potential and then loosely by DFT, which in a few left the potential's cell as it was.", "A label such as Cs1 counts that element's sites, in the structure's order.", "The formation energy is relative to bcc Cs, double hcp Nd, hcp Er (taken without spin, though weak 5d moments would lower that metal by about 20 meV per atom in r²SCAN with 4f frozen) and trigonal Se.", "Our list of phases has no other structure of this formula, so none was compared.", "Nd and Er are calculated as trivalent, with their 4f electrons held in the core, so those moments and levels are left out. Their PAW files are pslibrary's, regenerated with an added f projector that was set by agreement with VASP.", "Holding 4f in the core leaves false steps in formation energy from one lanthanide to the next. The energy above the hull mostly cancels these steps. A frozen 4f shell overstates the lanthanides' contraction. In our r²SCAN tests against measured cells, insulators' volumes were typically 2% too large with Pr or Nd and 1 to 2% too small with Dy to Tm, against 0.5% too large with Y, La or Lu.", "The gap in r²SCAN+rVV10 is usually too narrow, but the 4f levels that are left out, above all Pr's and Tb's, can really lie inside a wide gap, and make the real one narrower still."], "values": {"formation_energy_eV_per_atom": -2.027, "energy_above_hull_meV_per_atom": 6, "band_gap_eV": 2.08, "gap_is_direct": false, "least_direct_gap_eV": 2.45, "density_g_per_cm3": 5.54, "volume_Å3_per_atom": 33.18, "magnetic_order_without_4f_moments": "none", "dimensions_of_bonding": 3, "is_polar": false, "nearest_neighbours_Å": {"Er–Se": 2.87, "Nd–Se": 2.97, "Cs–Se": 3.56}, "neighbours": {"Cs1": "6 Se (4 at 3.56 and 2 at 3.63 Å)", "Cs2": "6 Se (2 at 3.56, 2 at 3.57 and 2 at 3.61 Å)", "Nd": "6 Se at 2.97 Å [NdSe₆ octahedron, angles 84 to 94°]", "Er": "6 Se at 2.87 Å [ErSe₆ octahedron]", "Se1": "1 Er at 2.87 Å, 2 Nd at 2.97 Å and 3 Cs (2 at 3.57 and 1 at 3.63 Å)", "Se2": "1 Er at 2.87 Å, 2 Nd at 2.97 Å and 3 Cs (2 at 3.56 and 1 at 3.61 Å)"}, "lowest_mixture_of_other_formulas": [{"formula": "CsNdSe2", "space_group": "P6_3/mmc", "share_of_atoms": 0.667, "formation_energy_eV_per_atom": -2.032, "structure_is_by_analogy": true}, {"formula": "CsErSe2", "space_group": "R-3m", "share_of_atoms": 0.333, "formation_energy_eV_per_atom": -2.033, "structure_is_by_analogy": true}], "energy_above_that_mixture_meV_per_atom": 6}, "structure": {"cell": {"a": 7.429, "b": 12.868, "c": 8.69, "beta": 106.56}, "sites": [["Cs", "2a", 0, 0, 0], ["Cs", "4g", 0, 0.3306, 0], ["Nd", "4h", 0, 0.1664, 0.5], ["Er", "2d", 0, 0.5, 0.5], ["Se", "4i", 0.241, 0, 0.6906], ["Se", "8j", 0.2245, 0.3386, 0.6894]], "relaxed_in": "r²SCAN+rVV10", "before_relaxation": {"source": "a calculated one from the Alexandria database", "space_group": "C2/m", "cell": {"a": 7.531, "b": 13.044, "c": 8.766, "beta": 106.65}, "sites": [["Cs", "2a", 0, 0, 0], ["Cs", "4g", 0, 0.3312, 0], ["Nd", "4h", 0, 0.1665, 0.5], ["Er", "2d", 0, 0.5, 0.5], ["Se", "4i", 0.2395, 0, 0.6889], ["Se", "8j", 0.2244, 0.3382, 0.688]]}}, "notes_on_the_results": {"notes": ["Through its 6 Se, Nd shares edges with 3 Nd and 3 Er. Through its 6 Se, Er shares edges with 6 Nd. That count leaves out Cs.", "No moments survive from a start with parallel spins.", "The band gap is indirect, from Γ to the zone-boundary point k = (0, 1, 0). The least direct gap lies at a point near k = (0.48, 0.35, −0.49). Here k is in the reciprocal axes of the conventional cell."], "on_the_method": {"known_error": "On compounds with a large volume per atom in our tests, it missed measured formation enthalpies by 0.06 eV per atom and volumes by 1.7% on average. Its competing phases and elements may have used any of our builds. Put on one zero, their energies agreed within 0.13 meV per atom in nine of ten, but about one magnetic run in fifty ended in another state."}}, "run_times": {"relaxation_and_ground_state": ["The learned potential PET-OMat, first guess at the structure, which DFT may not use (12 atoms): 7 s on 4 vCPUs (Intel Xeon).", "Our DFT code, r²SCAN+rVV10 single point (12 atoms, 3×3×3 k-mesh, spin-polarised): 43 s on 4 vCPUs (Intel Xeon).", "Our DFT code, r²SCAN+rVV10 single point (12 atoms, 100 k-points): 4 s on 16 vCPUs (AMD EPYC).", "Our DFT code, r²SCAN+rVV10 relaxation (12 atoms, 3×3×3 k-mesh, 4 steps): 4 s on 16 vCPUs (AMD EPYC).", "Our DFT code, r²SCAN+rVV10 single point with band energies, 3 runs (12 atoms, 3×3×3 k-mesh): from 11 s (bands at 36 k-points) to 18 s (bands at 77 k-points) on 16 vCPUs (Intel Xeon), summing to 40 s.", "Together these used 16 vCPU-minutes."]}}